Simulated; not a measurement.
{"formula": "CdZn4Se4S", "space_group": "Imm2", "property": "point defect", "of": {"defect": "Se on S's site"}, "method": {"name": "r²SCAN supercell at one k-point, searched from several starting structures in PBEsol, corrected for its size, and set against HSE06's band edges", "program": "VASP 6.6.1, with our DFT code for the band edges and the permittivity, and pydefect 0.10.1 for the correction", "known_error": "This sort of defect wasn't checked systematically, but donors' levels deeper than 0.1 eV were 0.4 eV from measured ones on average, and anion vacancies' 0.6 eV; formation energies were 0.5 eV off for Schottky and Frenkel pairs, nearly all in halides, and a like calculation of neutral oxygen vacancies was 0.8 eV off."}, "notes": ["An electron that might trap itself beside it wasn't sought. Only the nearest neighbours are listed, so longer bonds may be left out.", "The remaining notes are on the crystal's structure and ground state.", "The gap in r²SCAN is typically 20 to 30% too narrow, by our tests."], "caution": "Some of these results are doubtful; see the notes after them.", "structure": {"cell": {"a": 4.03, "b": 20.11, "c": 5.722}, "sites": [["Cd", "2a", 0, 0, 0], ["Zn", "4d", 0, 0.203, 0.0213], ["Zn", "4d", 0, 0.4007, 0.0198], ["Se", "4d", 0, 0.105, 0.2758], ["Se", "4d", 0, 0.3016, 0.2743], ["S", "2b", 0, 0.5, 0.2309]], "relaxed_in": "r²SCAN", "starting_structure": "a calculated one from the Materials Project"}, "values": {"host_band_gap_eV": 2.3, "stable_charges": [0], "transition_levels": [], "formation_energy_with_fermi_level_at_valence_band_top_eV": {"0": -0.08}, "formation_energy_with_fermi_level_in_mid_gap_eV": -0.08, "growth_for_these_energies": {"favours_the_defect": "most", "chemical_potentials_from_elements_at_0_K_eV": {"Se": 0.0, "S": -0.26}, "in_equilibrium_with": ["the phases into which the crystal would decompose, in its place", "solid ZnS from the Materials Project", "solid ZnSe from the Materials Project"]}}, "ground_state": {"method": "r²SCAN", "program": "our DFT code", "energy_above_hull_meV_per_atom": 13, "magnetic_order": "none"}, "notes_on_the_results": {"notes": ["Charges from +2 to −2 were calculated, in a supercell of 50 atoms whose images lie 9.9 Å apart. There, at one mean-value k-point, away from Γ, VASP relaxed 17 defect structures with PBEsol, and then, with r²SCAN, the best at each charge that the defect held. A relaxation stops, often at its first step in the second functional, once it is predicted to gain under 4 meV more in the first or 8 meV in the second, and that gain is counted. One that runs out of steps may have up to 50 meV left. The size correction (after Kumagai and Oba) uses a static permittivity of 9.5.", "Aligned by the mean electrostatic potential, HSE06's valence-band top lies 0.34 eV below r²SCAN's, and its conduction-band bottom 0.21 eV above r²SCAN's, whose gap is 1.75 eV with the supercell's settings. Unless it is said below, a deep level stays put while those edges move, so its depth changes by that edge's shift.", "The defect is neutral at every Fermi level, with no level in the gap.", "At a charge of 0, it has 2 Zn at 2.43 Å and 2 Cd at 2.62 Å, where S had 2 Zn at 2.33 Å and 2 Cd at 2.54 Å.", "These energies put the crystal 13 meV per atom above its competing phases of other formulas, which is within the functional's error, so it is taken as level with them, which narrows the chemical potentials' range or fixes them.", "With the Fermi level at the valence-band top, the formation energy is 1.37 eV at a charge of +2. By these runs that charge is never stable, and in a larger cell the defect may not keep it.", "When neutral it costs about nothing, so it mixes freely with the host."]}, "run_times": {"this_property": ["Our DFT code, r²SCAN single point (10 atoms, 40 k-points): 6 s on 4 vCPUs (AMD EPYC 9R45).", "Our DFT code, HSE06 single point (10 atoms, 48 k-points): 54 s on 16 vCPUs (Intel Xeon).", "Our DFT code, r²SCAN single point with band energies (10 atoms, 100 k-points, bands at 4 k-points): 33 s on 4 vCPUs (Intel Xeon Platinum 8259CL).", "Our DFT code, r²SCAN DFPT Γ-point phonons, permittivity and Born charges with their ground state (10 atoms, 60 k-points, 405-point k-mesh for the density and further k-points of its own for the field's response): 6.5 min on 4 vCPUs (Intel Xeon 6975P-C).", "pydefect, finite-size charge corrections, 15 runs: 2 to 3 s each on 4 vCPUs (AMD EPYC), summing to 34 s.", "Its runs, timed or not, include those on the perfect crystal, and any on an element, but not those behind its hull of competing phases."]}}